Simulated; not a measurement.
{"formula": "Ba6AgSi2", "space_group": "Immm", "property": "electric field gradients and quadrupole couplings", "method": {"name": "r²SCAN", "program": "dft", "known_error": "These runs use the DFT code's usual PAW data, as the ground state did."}, "notes": ["The gradients are for atoms at rest. Vzz is the tensor's principal value of largest size. A coupling is the size of eQVzz/h, for the isotope's tabulated quadrupole moment Q (Stone, IAEA, INDC(NDS)-0833, 2021). A site's number counts its element's sites in the structure's order.", "The gradients are those of the magnetic state, whose order, uneven filling of the orbitals or slight distortion can give a site a gradient or an asymmetry that the structure's symmetry forbids. Where it makes a site's atoms differ, the largest is given. An NQR line leaves out the hyperfine field of that order, which would split it.", "The remaining notes are on the crystal's structure and ground state.", "r²SCAN can give a metal moments that are too large, or that the real one lacks, and can choose the wrong order."], "caution": "Some of these results are doubtful; see the notes after them.", "structure": {"cell": {"a": 11.226, "b": 11.553, "c": 11.841}, "sites": [["Ba", "8l", 0, 0.3119, 0.3195], ["Ba", "8m", 0.1961, 0, 0.2176], ["Ba", "8n", 0.1818, 0.2945, 0], ["Ag", "2a", 0, 0, 0], ["Ag", "2c", 0.5, 0.5, 0], ["Si", "4e", 0.3874, 0, 0], ["Si", "4j", 0.5, 0, 0.3969]], "relaxed_in": "r²SCAN", "starting_structure": "a calculated one from the Alexandria database"}, "values": {"sites": {"Ba1": {"Vzz_1e21_V_per_m2": 6.91, "asymmetry": 0.93, "Vzz_axis": "along a", "isotope": "137Ba", "quadrupole_coupling_size_MHz": 39.4, "highest_NQR_line_MHz": 22.4}, "Ba2": {"Vzz_1e21_V_per_m2": 7.14, "asymmetry": 0.73, "Vzz_axis": "along b", "isotope": "137Ba", "quadrupole_coupling_size_MHz": 40.7, "highest_NQR_line_MHz": 22.1}, "Ba3": {"Vzz_1e21_V_per_m2": -11.1, "asymmetry": 0.12, "Vzz_axis": "at 21° to its shortest bond (to Si)", "isotope": "137Ba", "quadrupole_coupling_size_MHz": 63.2, "highest_NQR_line_MHz": 31.7}, "Ag1": {"Vzz_1e21_V_per_m2": -16.2, "asymmetry": 0.4}, "Ag2": {"Vzz_1e21_V_per_m2": 4.19, "asymmetry": 0.61}, "Si1": {"Vzz_1e21_V_per_m2": 3.75, "asymmetry": 0.6}, "Si2": {"Vzz_1e21_V_per_m2": -2.5, "asymmetry": 0.37}}}, "ground_state": {"method": "r²SCAN", "program": "dft", "energy_above_hull_meV_per_atom": null, "magnetic_order": "ferromagnetic"}, "notes_on_the_results": {"notes": ["At Ag1, Ag2, Si1 and Si2, a coarser mesh of k-points may change the gradient by up to a quarter, or by 0.04 × 10²¹ V/m² where it is small.", "Where the asymmetry is near 1, Vzz's sign and axis say little.", "The remaining notes are on the crystal's structure and ground state.", "We don't give the energy above the hull, which is in doubt."]}, "run_times": {"this_property": ["r²SCAN single point with electric field gradients (18 atoms, 256 k-points, spin-polarised): 7.5 min on 16 vCPUs (Intel Xeon).", "r²SCAN single point with electric field gradients on a coarser k-mesh as a check (18 atoms, 108 k-points, spin-polarised): 14 min on 4 vCPUs (Intel Xeon).", "Together these used 2.9 vCPU-hours."]}}